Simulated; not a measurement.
{"formula": "Ce2ZrS5", "space_group": "Pnma", "property": "a calculation that gave no result", "of": {"calculation": "the dielectric response"}, "method": {"name": "the dielectric response, for the crystal as relaxed in r²SCAN", "program": "dft"}, "notes": ["Perturbation theory here doesn't take r²SCAN with spin. So this calculation moves atoms for the vibrations and the Born charges, and takes the electronic permittivity from HSE06, or failing that from PBEsol. It also repeats the whole in PBEsol, for comparison.", "The remaining notes are on the crystal's structure and ground state.", "r²SCAN leaves the 4f electron of trivalent Ce at the Fermi level, which can make an insulator a metal. A partly filled 4f shell has several states in r²SCAN, and a calculation can end in one that is up to 0.1 eV per atom above the lowest.", "Beside the open 4f shell of trivalent Ce, Eu or Yb, the gap in r²SCAN usually opens at the 4f levels, and was 4 to 8 times too narrow in our tests on five oxides.", "r²SCAN can choose the wrong magnetic order, or give one to a crystal that really has none."], "caution": "The crystal's structure or ground state is in some doubt; see the notes after the results.", "structure": {"cell": {"a": 11.577, "b": 8.107, "c": 7.412}, "sites": [["Ce", "8d", 0.1741, 0, 0.046], ["Zr", "4c", 0.0084, 0.25, 0.5738], ["S", "4c", 0.0037, 0.25, 0.944], ["S", "4c", 0.1882, 0.25, 0.3517], ["S", "4c", 0.2924, 0.25, 0.8306], ["S", "8d", 0.0802, 0.5348, 0.6714]], "relaxed_in": "r²SCAN", "starting_structure": "a calculated one from the Materials Project"}, "ground_state": {"method": "r²SCAN", "program": "dft", "energy_above_hull_meV_per_atom": 0, "magnetic_order": "ferromagnetic", "kind_of_order_is_decided_in_this_method": false}, "notes_on_the_results": {"notes": ["The electrons, or their response, did not reach self-consistency.", "The remaining notes are on the crystal's structure and ground state.", "The magnetic order is undecided, since the lowest states are too close to rank with confidence."]}, "run_times": {"this_calculation": ["r²SCAN finite-difference Γ-point phonons with their ground state, with its SCF unconverged, 2 runs (32 atoms, 72 k-points, spin-polarised): 5.8 to 8.0 min each on 16 vCPUs."]}}